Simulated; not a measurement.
{"formula": "LaRuGe", "space_group": "P4/nmm", "property": "Raman spectrum", "method": {"name": "harmonic modes at Γ, from force constants by perturbation theory in r²SCAN", "program": "The DFT code, with our own scripts for the modes and their symmetries", "known_error": "In our tests on 8 metals, half of 23 measured Raman lines were met within 2.1%, but three were 13 to 15% off."}, "notes": ["Only a few kinds of bond are examined in naming a mode's motion, so it may also stretch others.", "The lines' areas aren't calculated.", "The k-points can move a metal's low modes far: in our tests a denser mesh raised one by half in one metal, and made a large imaginary one real in another."], "caution": "Some of these results are doubtful; see the notes after them.", "structure": {"origin_choice": 2, "cell": {"a": 4.338, "c": 7.078}, "sites": [["La", "2c", 0.25, 0.25, 0.3073], ["Ru", "2a", 0.75, 0.25, 0], ["Ge", "2c", 0.25, 0.25, 0.8193]], "relaxed_in": "r²SCAN", "starting_structure": "a calculated one from the Materials Project"}, "values": {"lines_allowed_by_symmetry": 6, "strongest_line_cm-1": null, "strongest_line_percent_of_area": null, "strongest_line_efficiency_1e-9_per_cm_per_sr": null, "total_efficiency_1e-9_per_cm_per_sr": null, "lines": [{"frequency_cm-1": 92, "symmetry": "Eg", "kinetic_energy_and_motion": "La 94%"}, {"frequency_cm-1": 123, "symmetry": "A1g", "kinetic_energy_and_motion": "La 96%"}, {"frequency_cm-1": 154, "symmetry": "Eg", "kinetic_energy_and_motion": "Ge 56%, Ru 39%"}, {"frequency_cm-1": 164, "symmetry": "B1g", "kinetic_energy_and_motion": "Ru 100%"}, {"frequency_cm-1": 202, "symmetry": "A1g", "kinetic_energy_and_motion": "Ge 96%"}, {"frequency_cm-1": 244, "symmetry": "Eg", "kinetic_energy_and_motion": "Ru 61%, Ge 39%; stretches Ru–Ge"}], "optical_modes_by_where_symmetry_allows_them": {"Raman": "2A1g + B1g + 3Eg", "infrared": "2A2u + 2Eu"}}, "ground_state": {"method": "r²SCAN", "program": "dft", "energy_above_hull_meV_per_atom": 0, "magnetic_order": "none"}, "notes_on_the_results": {"notes": ["In r²SCAN the crystal has no gap, so any laser would be in resonance.", "A separate calculation of its harmonic spectrum, by frozen waves, found no imaginary mode at its own wavevectors."]}, "run_times": {"this_property": ["r²SCAN DFPT Γ-point phonons with their ground state (6 atoms, 640 k-points): 2.8 min on 16 vCPUs (AMD EPYC)."]}}